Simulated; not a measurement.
{"formula": "Ca2ZnP2", "space_group": "P2_1/c", "property": "elastic stiffness", "method": {"name": "r²SCAN, from the stresses under strains of about 1% with the atoms relaxed, at 0 K", "program": "dft", "known_error": "In our tests of r²SCAN on semiconductors and insulators without moments, the bulk modulus was typically 6% from the measured one (167 crystals), and the shear modulus 4%, mostly too high (57)."}, "notes": ["The constants are the independent ones, in Voigt's notation, with x along a and y in the plane of a and b.", "The first three moduli are a polycrystal's, as Hill's means of Reuss's and Voigt's bounds, and they give the sound speeds and the Debye temperature. The hydrostatic bulk modulus is a single crystal's, in the limit of zero pressure. The minimum conductivity is Cahill's estimate of what vibrations alone would carry in the same solid fully disordered, at high temperature, and isn't the crystal's.", "An elastically stable crystal can still have unstable vibrations.", "The remaining notes are on the crystal's structure and ground state.", "The gap in r²SCAN is typically 20 to 30% too narrow, by our tests."], "values": {"bulk_modulus_GPa": 59.5, "shear_modulus_GPa": 32.2, "young_modulus_GPa": 81.8, "poisson_ratio": 0.27, "elastically_stable": true, "elastic_constants_GPa": {"C11": 99.6, "C12": 48.5, "C13": 24.5, "C22": 93.8, "C23": 41.5, "C33": 115, "C44": 36.5, "C55": 24.0, "C66": 42.7, "C15": 5.2, "C25": 3.1, "C35": -2.0, "C46": -0.8}, "density_g_per_cm3": 3.14, "hydrostatic_bulk_modulus_GPa": 59.3, "bulk_modulus_bounds_GPa": [59.3, 59.7], "shear_modulus_bounds_GPa": [30.8, 33.5], "universal_anisotropy_index": 0.45, "bulk_over_shear_modulus": 1.85, "young_moduli_along_x_y_z_GPa": [73.8, 62.0, 95.5], "linear_compressibilities_along_x_y_z_per_TPa": [6.33, 4.99, 5.54], "longitudinal_sound_speed_km_per_s": 5.71, "transverse_sound_speed_km_per_s": 3.2, "mean_sound_speed_km_per_s": 3.56, "debye_temperature_K": 379, "minimum_lattice_thermal_conductivity_W_per_m_K": 0.86}, "structure": {"cell": {"a": 8.564, "b": 7.24, "c": 7.089, "beta": 94.09}, "sites": [["Ca", "4e", 0.0855, 0.2397, 0.0157], ["Ca", "4e", 0.3433, 0.6921, 0.974], ["Zn", "4e", 0.3772, 0.0899, 0.8351], ["P", "4e", 0.1355, 0.5635, 0.2484], ["P", "4e", 0.3923, 0.1043, 0.2039]], "relaxed_in": "r²SCAN", "starting_structure": "a calculated one from the Alexandria database"}, "ground_state": {"method": "r²SCAN", "program": "dft", "energy_above_hull_meV_per_atom": 30, "magnetic_order": "none"}, "notes_on_the_results": {"notes": ["The remaining notes are on the crystal's structure and ground state.", "The crystal lies 30 meV per atom above another structure of this formula, one built by analogy with a form of Ca₂CdP₂, in space group Cmc2_1."]}, "run_times": {"this_property": ["r²SCAN relaxation in a fixed cell for the elastic constants, 9 runs (20 atoms, 48 k-points, 4 steps): 15 to 24 s each on 16 vCPUs (AMD EPYC), summing to 2.9 min."]}}